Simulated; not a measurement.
{"formula": "Li3NbO4", "space_group": "Pmn2_1", "property": "relaxed structure and formation energy", "method": {"name": "r²SCAN", "program": "dft", "known_error": "On oxides and halides in our tests, it missed measured formation enthalpies by 0.07 eV per atom and volumes by 1% on average. Its competing phases and elements may have used one too. Put on one zero, their energies agreed within 0.13 meV per atom in nine of ten, but about one magnetic run in fifty ended in another state."}, "notes": ["A learned potential took the relaxation's first steps, and DFT finished it. No distortion of lower symmetry was looked for, except any that an order of spins or orbitals brings, so the crystal may be unstable against one.", "The hull is built from a list of measured and predicted phases of these elements, in the same method. Most of those were relaxed by a learned potential and then loosely by DFT, which in a few left the potential's cell as it was.", "In our tests the cohesive energies of 22 transition metals missed by 0.4 eV per atom on average, and a compound carries its elements' errors in proportion.", "A label such as Li1 counts that element's sites, in the structure's order.", "The formation energy is relative to bcc Li, bcc Nb and O₂ molecules.", "In a wide-gap oxide of Ti, V, Nb, Ta, Mo or W, the gap in r²SCAN is typically 0 to 15% below the measured edge of absorption, by our tests."], "structure": {"cell": {"a": 6.506, "b": 5.604, "c": 4.895}, "sites": [["Li", "2a", 0, 0.1857, 0], ["Li", "4b", 0.2459, 0.3394, 0.4987], ["Nb", "2a", 0, 0.8365, 0.5058], ["O", "2a", 0, 0.1538, 0.3986], ["O", "2a", 0, 0.8344, 0.8854], ["O", "4b", 0.2355, 0.6757, 0.3977]], "relaxed_in": "r²SCAN", "before_relaxation": {"source": "a calculated one from the Open Quantum Materials Database", "space_group": "Pmn2_1", "cell": {"a": 6.51, "b": 5.607, "c": 4.963}, "sites": [["Li", "2a", 0, 0.1817, 0], ["Li", "4b", 0.2466, 0.3381, 0.4985], ["Nb", "2a", 0, 0.8354, 0.5054], ["O", "2a", 0, 0.1557, 0.3953], ["O", "2a", 0, 0.8339, 0.8846], ["O", "4b", 0.2381, 0.674, 0.3945]]}}, "values": {"formation_energy_eV_per_atom": -2.607, "energy_above_hull_meV_per_atom": 21, "cohesive_energy_eV_per_atom": 5.42, "band_gap_eV": 5.79, "gap_is_direct": false, "least_direct_gap_eV": 5.95, "density_g_per_cm3": 3.31, "volume_Å3_per_atom": 11.15, "magnetic_order": "none", "dimensions_of_bonding": 3, "is_polar": true, "nearest_neighbours_Å": {"Nb–O": 1.85, "Li–O": 1.95}, "neighbours": {"Li1": "4 O (2 at 1.95, 1 at 1.96 and 1 at 2.05 Å) [LiO₄ tetrahedron, angles 101 to 124°]", "Li2": "4 O at 1.95 to 2.00 Å [LiO₄ tetrahedron, angles 102 to 115°]", "Nb": "4 O (3 at 1.85 and 1 at 1.86 Å) [NbO₄ tetrahedron, angles 106 to 113°]", "O1": "1 Nb at 1.85 Å and 3 Li (1 at 1.96 and 2 at 1.97 Å)", "O2": "1 Nb at 1.86 Å and 3 Li (2 at 2.00 and 1 at 2.05 Å)", "O3": "1 Nb at 1.85 Å and 3 Li (2 at 1.95 and 1 at 1.96 Å)"}, "shortest_distances_of_other_pairs_Å": {"Li–Li": 3.04, "Li–Nb": 3.09}, "lowest_mixture_of_other_formulas": [{"formula": "Li8Nb2O9", "space_group": "P-1", "share_of_atoms": 0.792, "formation_energy_eV_per_atom": -2.539, "structure_is_from": "the Materials Project"}, {"formula": "LiNbO3", "space_group": "R3c", "share_of_atoms": 0.208, "formation_energy_eV_per_atom": -2.797, "structure_is_from": "the Materials Project"}], "energy_above_that_mixture_meV_per_atom": -14}, "measured": ["Measured on Li3NbO4 (C2/m): volume 9.48 Å³/atom (300 K, diffraction).", "Measured on Li3NbO4 (C2/m): volume 9.39 Å³/atom (20 K, diffraction)."], "notes_on_the_results": {"notes": ["Through its 4 O, each Li shares corners with 8 Li (Li–O–Li 102 to 113°) and 4 Nb. Through its 4 O, Nb shares corners with 12 Li.", "The crystal lies 21 meV per atom above another structure of this formula, a measured one (COD 2009724) in space group I-43m. That structure has a formation energy of −2.628 eV per atom and 9.3 Å³ per atom, and is listed with 32 atoms in its primitive cell. On its own mesh of k-points, that structure's gap is 4.5 eV in r²SCAN.", "The relaxed crystal is itself among the listed phases, one built by analogy with a form of Li₃VO₄.", "No moments survive from a start with parallel spins.", "The band gap is indirect, from a point near k = (0.5, 0.32, 0.47) to a point near k = (0.32, 0, 0). The least direct gap lies at a point near k = (0, 0.27, 0). Here k is in the reciprocal axes of the conventional cell."]}, "run_times": {"relaxation_and_ground_state": ["The learned potential PET-MAD, first guess at the structure, which DFT may not use (16 atoms): 11 s on 4 vCPUs (Intel Xeon).", "r²SCAN single point, 2 runs (16 atoms): 15 s (48 k-points, spin-polarised) and 17 s (240 k-points) on 4 vCPUs (AMD EPYC).", "r²SCAN relaxation (16 atoms, 48 k-points, 5 steps): 14 s on 4 vCPUs (AMD EPYC).", "r²SCAN single point with band energies (16 atoms, 48 k-points, bands at 95 k-points): 10 s on 16 vCPUs (AMD EPYC).", "r²SCAN single point with band energies, 2 runs (16 atoms, 48 k-points, bands at 24 k-points): 15 to 18 s each on 4 vCPUs (AMD EPYC).", "Together these used 8.7 vCPU-minutes."]}}